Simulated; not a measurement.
{"formula": "CdBi2", "space_group": "C2/m", "property": "optical response and colour of a metal", "method": {"name": "r²SCAN+rVV10", "program": "dft", "known_error": "In our tests on 21 metals, its reflectance near 633 nm missed the measured one by 4 percentage points in the median, but by 19 to 28 in copper, TiN and AuAl₂, and in an earlier test by 38 in VN."}, "notes": ["The spectrum is that of independent particles, without local fields or spin–orbit coupling. The free electrons' damping isn't calculated, but taken as 0.1 eV. The transitions between bands are smeared by 0.1 eV, and their lifetimes, which would smooth peaks and dips, are left out.", "A reflectance is a flat surface's at normal incidence, and the colour is that of its mirror reflection in daylight. They and ε are means over polarisations. The film is free-standing and has that mean ε, and the sunlight is AM1.5G. The sphere is far smaller than the wavelength, and a value for a range is a mean over photon energy.", "The lowest plasmon is taken as the first energy at which ε₁ rises through zero with an ε₂ under 2, or under 5 if that zero is sharp. The strongest peak of energy loss can lie far higher. Over 8 eV ε₁ often grazes zero, so the plasmon can be many eV wide, and another zero could have counted. Its energy hasn't been tested against measurement."], "structure": {"cell": {"a": 13.279, "b": 4.328, "c": 6.3, "beta": 99.33}, "sites": [["Cd", "4i", 0.1917, 0, 0.3386], ["Bi", "4i", 0.1595, 0, 0.8184], ["Bi", "4i", 0.4841, 0, 0.7495]], "relaxed_in": "r²SCAN+rVV10", "starting_structure": "a calculated one from the Open Quantum Materials Database"}, "values": {"unscreened_plasma_energy_of_free_electrons_eV": 5.83, "least_unscreened_plasma_energy_over_polarisations_eV": 4.95, "polarisation_of_plasmon_and_onset": "in the direction in which the crystal conducts best", "lowest_plasmon_eV": 12.64, "interband_onset_eV": null, "reflectance_percent": {"450 nm": 75, "550 nm": 76, "633 nm": 78, "650 nm": 78}, "permittivity_at_633_nm": {"ε1": -24, "ε2": 24}, "interband_ε2": {"0.5 eV": 138, "0.75 eV": 84, "1 eV": 62, "1.25 eV": 51, "1.5 eV": 38, "2 eV": 23, "3 eV": 10, "5 eV": 3.0}, "plasmonic_quality_−ε1/ε2_at_633_nm": 0.98, "colour_CIELAB": {"L*": 90, "a*": 1, "b*": 1, "C*": 1}, "sunlight_absorbed_by_an_opaque_piece_percent": 22, "daylight_through_a_10_nm_film_percent": 16, "width_of_hyperbolic_range_eV": 0.0, "absorption_of_a_small_sphere_in_water_um2_per_um3": {"400 to 700 nm": 9.5, "700 to 1350 nm": 2.3}, "mean_interband_ε2_from_800_to_2500_nm": 69}, "ground_state": {"method": "r²SCAN+rVV10", "program": "dft", "energy_above_hull_meV_per_atom": 91, "magnetic_order": "none"}, "notes_on_the_results": {"notes": ["The free electrons' plasma energy is 5.83 eV (7.0 along c, 5.4 along b and 5.0 perpendicular to the bc plane). The plasmon is given for light polarised in the direction in which the crystal conducts best. With the transitions between bands, the lowest plasmon lies at 12.64 eV, where that polarisation's ε₁ rises through zero and ε₂, with the free electrons' part, is 0.68.", "For light polarised in the direction in which the crystal conducts best, the ε₂ of the transitions between bands is already over 1 at 0.3 eV, the lowest energy that is looked at, so no onset is given. A clear window, in which it stays under 1 just above the plasmon, is looked for only where the plasmon lies under 5 eV.", "At 633 nm, depending on the polarisation, the reflectance runs from 74 to 82%, a contrast of 9 points by the unrounded values.", "The absorption of a small sphere of it in water has no strong, clear peak between 0.5 and 5 eV, but rises to 193 μm² per μm³ by 5 eV. The sphere's plasmon needs ε₁ near −3.5 and a small ε₂.", "The remaining notes are on the crystal's structure and ground state.", "Another structure of this formula, one built by analogy with a form of CdAs₂, in space group I4_122, lies 24 meV per atom below the crystal.", "Spin–orbit coupling takes the ground state's density of states at the Fermi level from 0.49 to 0.61 per eV per atom."]}, "run_times": {"this_property": ["r²SCAN+rVV10 single point with independent-particle optics (6 atoms, 360 k-points, 180-point k-mesh for the optics, 101 bands, k·p interpolation between the k-points): 2.2 min on 4 vCPUs (AMD EPYC)."]}}